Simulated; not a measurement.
{"formula": "MgAu2Al3", "space_group": "Pmc2_1", "property": "Mössbauer parameters", "of": {"nucleus": "197Au"}, "method": {"name": "r²SCAN", "program": "dft", "known_error": "Those of linear gold(I) were 11 to 38% too small, and those of square-planar gold(III) up to 1.9 mm/s off, most of all where the measured one is near zero."}, "notes": ["Spin–orbit coupling is left out, which can move the gradients at and beside Au. In our tests it moved some heavy elements' by next to nothing, and Bi's in Bi₂Se₃ by over half.", "Where the asymmetry is near 1, the signs and Vzz's axis say little.", "The line was fitted to shifts from −1.47 to +2.45 mm/s, so one outside that range may be further off."], "values": {"sites": {"Au1": {"isomer_shift_mm_per_s": null, "quadrupole_splitting_mm_per_s": 2.39, "Vzz_1e21_V_per_m2": 19.9, "asymmetry": 0.92, "Vzz_axis": "at 84° to its shortest bond (to Al)"}, "Au2": {"isomer_shift_mm_per_s": null, "quadrupole_splitting_mm_per_s": -2.51, "Vzz_1e21_V_per_m2": -20.6, "asymmetry": 0.96, "Vzz_axis": "towards a neighbouring Al"}}}, "structure": {"cell": {"a": 3.997, "b": 8.041, "c": 6.483}, "sites": [["Mg", "2a", 0, 0.085, 0], ["Au", "2a", 0, 0.403, 0.2247], ["Au", "2b", 0.5, 0.1079, 0.6977], ["Al", "2a", 0, 0.2974, 0.6043], ["Al", "2b", 0.5, 0.2043, 0.3066], ["Al", "2b", 0.5, 0.4051, 0.9125]], "relaxed_in": "r²SCAN", "starting_structure": "a calculated one from the Alexandria database"}, "ground_state": {"method": "r²SCAN", "program": "dft", "energy_above_hull_meV_per_atom": 96, "magnetic_order": "none"}, "notes_on_the_results": {"notes": ["The parameters are for atoms at rest. Velocities are for the γ ray of 77.3 keV. The splitting has the sign of eQVzz, for the ground level's tabulated quadrupole moment Q of +547 mb (Stone, IAEA, INDC(NDS)-0833, 2021). A site's number counts its element's sites in the structure's order.", "At Au1 the isomer shift comes out as +5.45 mm/s.", "At Au2 the isomer shift comes out as +5.53 mm/s.", "By Löwdin's projections in the DFT code, Au1's d orbitals hold 9.53 electrons, and dxy + dx²−y² − (dxz + dyz)/2 − dz² is −0.04, with z along the axis of Vzz; Au2's d orbitals hold 9.63 electrons, and dxy + dx²−y² − (dxz + dyz)/2 − dz² is +0.04, with z along the axis of Vzz. These counts move charge from anions to cations, so they compare only between sites with like neighbours, and to about 0.03 electron. A positive imbalance makes Vzz more positive, but uneven p orbitals, which aren't counted, often outweigh it.", "The isomer shift is against a source in Pt, from the density at the nucleus by a straight line that is fitted to the measured shifts of 12 sites. It misses those by nearly a fifth of their range, so the shift isn't given as a value."]}, "run_times": {"this_property": ["r²SCAN single point with electric field gradients (12 atoms, 924 k-points): 72 s on 4 vCPUs (Intel Xeon).", "r²SCAN single point with electric field gradients on a coarser k-mesh as a check (12 atoms, 432 k-points): 85 s on 4 vCPUs (Intel Xeon).", "r²SCAN single point (12 atoms, 420 k-points): 53 s on 4 vCPUs (Intel Xeon).", "Together these used 14 vCPU-minutes."]}}